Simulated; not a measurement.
{"formula": "B6O", "space_group": "Cmcm", "property": "elastic stiffness", "method": {"name": "r²SCAN, from the stresses under strains of about 1% with the atoms relaxed, at 0 K", "program": "dft", "known_error": "In our tests of r²SCAN on semiconductors and insulators without moments, the bulk modulus was typically 6% from the measured one (167 crystals), and the shear modulus 4%, mostly too high (57)."}, "notes": ["The constants are the independent ones, in Voigt's notation, with x along a and y in the plane of a and b.", "The first three moduli are a polycrystal's, as Hill's means of Reuss's and Voigt's bounds, and they give the sound speeds and the Debye temperature. The hydrostatic bulk modulus is a single crystal's, in the limit of zero pressure. The minimum conductivity is Cahill's estimate of what vibrations alone would carry in the same solid fully disordered, at high temperature, and isn't the crystal's.", "An elastically stable crystal can still have unstable vibrations.", "The remaining notes are on the crystal's structure and ground state.", "The gap in r²SCAN is typically 20 to 30% too narrow, by our tests."], "values": {"bulk_modulus_GPa": 236, "shear_modulus_GPa": 222, "young_modulus_GPa": 506, "poisson_ratio": 0.14, "elastically_stable": true, "elastic_constants_GPa": {"C11": 615, "C12": 75.5, "C13": 89.6, "C22": 467, "C23": 66.6, "C33": 593, "C44": 204, "C55": 221, "C66": 208}, "density_g_per_cm3": 2.63, "hydrostatic_bulk_modulus_GPa": 233, "bulk_modulus_bounds_GPa": [233, 238], "shear_modulus_bounds_GPa": [221, 223], "universal_anisotropy_index": 0.07, "bulk_over_shear_modulus": 1.06, "young_moduli_along_x_y_z_GPa": [592, 452, 574], "linear_compressibilities_along_x_y_z_per_TPa": [1.22, 1.76, 1.3], "longitudinal_sound_speed_km_per_s": 14.2, "transverse_sound_speed_km_per_s": 9.19, "mean_sound_speed_km_per_s": 10.1, "debye_temperature_K": 1548, "minimum_lattice_thermal_conductivity_W_per_m_K": 4.8}, "measured": ["Measured on B6O (R-3m): Young's modulus 459 GPa (ceramic, 298 K, with <1% B2O3, extrapolated to zero porosity).", "Measured on B6O (R-3m): Young's modulus 484 GPa (polycrystal, 99% dense, pulse-echo ultrasound).", "Measured on B6O (R-3m): Young's modulus 470 GPa (ceramic, 298 K, with <1% boron, extrapolated to zero porosity).", "Measured on B6O (R-3m): bulk modulus 230 GPa (polycrystal).", "Measured on B6O (R-3m): bulk modulus 221 GPa (ceramic, 298 K, with <1% B2O3, extrapolated to zero porosity).", "Measured on B6O (R-3m): bulk modulus 180 GPa.", "Measured on B6O (R-3m): density 2.601 g/cm³.", "Measured on B6O (B4C type, R-3m): density 2.64 g/cm³ (powder).", "Measured on B6O (R-3m): shear modulus 204 GPa (isotropic average).", "Measured on B6O (R-3m): shear modulus 198 GPa (ceramic, 298 K, with <1% B2O3, extrapolated to zero porosity).", "Measured on B6O (R-3m): shear modulus 203 GPa (ceramic, 298 K, with <1% boron, extrapolated to zero porosity)."], "structure": {"cell": {"a": 5.372, "b": 8.749, "c": 8.704}, "sites": [["B", "8f", 0, 0.0494, 0.0834], ["B", "8f", 0, 0.2559, 0.0876], ["B", "8g", 0.1653, 0.3242, 0.25], ["B", "8g", 0.1658, 0.9875, 0.25], ["B", "16h", 0.2373, 0.3454, 0.6492], ["O", "8f", 0, 0.3403, 0.561]], "relaxed_in": "r²SCAN", "starting_structure": "a calculated one from the Open Quantum Materials Database"}, "ground_state": {"method": "r²SCAN", "program": "dft", "energy_above_hull_meV_per_atom": 0, "magnetic_order": "none"}, "run_times": {"this_property": ["r²SCAN relaxation in a fixed cell for the elastic constants, 7 runs (28 atoms, 108 k-points): from 8 s (2 steps) to 13 s (4 steps) on 16 vCPUs, summing to 78 s."]}}